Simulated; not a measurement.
{"formula": "V5Fe4Zn", "space_group": "P4/mmm", "property": "magnetic moments under pressure", "method": {"name": "r²SCAN, from cells of slightly less and more volume with the shape and atoms relaxed, at 0 K", "program": "dft", "known_error": "In our tests of r²SCAN on three strongly magnetic metals, the net moment's fall with pressure was within 12% of the measured one in two of them, but three times too small in YFe₂, and in 29 crystals whose d ln m/d ln V was 1 or more, another meta-GGA found no magnetic order in half, and typically differed by a factor of two in the rest."}, "notes": ["r²SCAN can give V, Cr or Mn moments that are too large, or that the real metal lacks, and may then make it far too soft. In one test, on ten metals in which a third or more of the atoms were of those elements and had at least 1 μB, three bulk moduli were 24 to 43% below the measured ones, and the rest within 18%.", "The remaining notes are on the crystal's structure and ground state.", "r²SCAN puts the magnetic metals Cr, Fe and Co too low in energy beside many of their compounds, so one that has been made can seem unstable, most of all where that element is among its competing phases.", "r²SCAN can give a metal moments that are too large, or that the real one lacks, and can choose the wrong order.", "r²SCAN's large moments on V made several metals' volumes over 5% too large in our tests."], "structure": {"cell": {"a": 2.975, "c": 14.88}, "sites": [["V", "1a", 0, 0, 0], ["V", "2g", 0, 0, 0.1968], ["V", "2g", 0, 0, 0.3898], ["Fe", "2h", 0.5, 0.5, 0.1003], ["Fe", "2h", 0.5, 0.5, 0.3004], ["Zn", "1d", 0.5, 0.5, 0.5]], "relaxed_in": "r²SCAN", "starting_structure": "a calculated one from the Alexandria database"}, "values": {"log_moment_slope_with_log_volume": 1.66, "hydrostatic_bulk_modulus_GPa": 122}, "ground_state": {"method": "r²SCAN", "program": "dft", "energy_above_hull_meV_per_atom": 68, "magnetic_order": "antiferromagnetic"}, "notes_on_the_results": {"notes": ["With 2% less and more volume (steps of 0.02 in ln V), and the shape and atoms relaxed, in the same magnetic order, the pressure changes by +2.47 and −2.42 GPa, which is a bulk modulus of 122 GPa. Each 1% of volume changes a by 0.33% and c by 0.35%.", "The integral of the spin density's size, which is 2.08 μB per atom, changes by −3.60% when squeezed and by +3.02% when stretched, so d ln m/d ln V is 1.66."]}, "run_times": {"this_property": ["r²SCAN relaxation in a fixed cell, 5 runs (20 atoms, 324 k-points, spin-polarised): from 31 s (1 step) to 2.0 min (3 steps) on 16 vCPUs (Intel Xeon), summing to 5.5 min."]}}